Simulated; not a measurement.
{"formula": "K3ErSc2S6", "space_group": "C2/m", "property": "electric field gradients and quadrupole couplings", "method": {"name": "r²SCAN", "program": "our DFT code", "known_error": "In our tests on 74 crystals, 83 quadrupole couplings of various elements lay typically 10% from the measured ones, and within 25% four times in five, though small ones can be far off."}, "notes": ["The gradients are for atoms at rest. Vzz is the tensor's principal value of largest size. A coupling is the size of eQVzz/h, for the isotope's tabulated quadrupole moment Q (Stone, IAEA, INDC(NDS)-0833, 2021). A site's number counts its element's sites in the structure's order.", "Any hyperfine field from the 4f moments of Er is left out.", "The remaining notes are on the crystal's structure and ground state.", "Er is calculated as trivalent, with its 4f electrons held in the core, so their moment and levels are left out. Its PAW file is pslibrary's, regenerated with an added f projector that was set by agreement with VASP.", "The gap in r²SCAN is usually too narrow, but the 4f levels that are left out, above all Pr's and Tb's, can really lie inside a wide gap, and make the real one narrower still."], "values": {"sites": {"K1": {"Vzz_1e21_V_per_m2": -2.56, "asymmetry": 0.01, "isotope": "39K", "quadrupole_coupling_size_MHz": 3.73, "highest_NQR_line_MHz": 1.87}, "K2": {"Vzz_1e21_V_per_m2": -2.5, "asymmetry": 0.04, "isotope": "39K", "quadrupole_coupling_size_MHz": 3.65, "highest_NQR_line_MHz": 1.83}, "Er": {"Vzz_1e21_V_per_m2": null}, "Sc": {"Vzz_1e21_V_per_m2": 0.5, "asymmetry": 0.03, "Vzz_axis": "at 57° to its shortest bond (to S)", "isotope": "45Sc", "quadrupole_coupling_size_MHz": 2.65, "highest_NQR_line_MHz": 0.569}, "S1": {"Vzz_1e21_V_per_m2": -1.25, "asymmetry": 0.35, "isotope": "33S", "quadrupole_coupling_size_MHz": 2.1, "highest_NQR_line_MHz": 1.07}, "S2": {"Vzz_1e21_V_per_m2": -1.24, "asymmetry": 0.33, "isotope": "33S", "quadrupole_coupling_size_MHz": 2.09, "highest_NQR_line_MHz": 1.06}}}, "structure": {"cell": {"a": 6.728, "b": 11.656, "c": 7.614, "beta": 107.16}, "sites": [["K", "2a", 0, 0, 0], ["K", "4g", 0, 0.3351, 0], ["Er", "2d", 0, 0.5, 0.5], ["Sc", "4h", 0, 0.1669, 0.5], ["S", "4i", 0.2219, 0, 0.6952], ["S", "8j", 0.2369, 0.3284, 0.6957]], "relaxed_in": "r²SCAN", "starting_structure": "a calculated one from the Alexandria database"}, "ground_state": {"method": "r²SCAN", "program": "our DFT code", "energy_above_hull_meV_per_atom": 5, "magnetic_order_without_4f_moments": "none"}, "notes_on_the_results": {"notes": ["In 10²¹ V/m², Vzz comes out as +5.05 (asymmetry 0.02) at Er. That isn't given as a value, since the 4f electrons are frozen as a round shell, which leaves out their own gradient."]}, "run_times": {"this_property": ["Our DFT code, r²SCAN single point with electric field gradients (12 atoms, 180 k-points): 10 s on 16 vCPUs (Intel Xeon)."]}}